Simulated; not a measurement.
{"material": "amorphous P₉Se₅₁Te₄₀", "nominal_atomic_percent": {"P": 9.0, "Se": 51.0, "Te": 40.0}, "how_its_cells_were_made": "A learned potential (a NEP) cooled 6 melts of about 100 atoms (starting temperature 1200 K) at 0.7 K/ps, under 0.3 GPa, and another, PET-MAD, annealed them. VASP, in r²SCAN+rVV10 without spin, then relaxed each glass's atoms and volume at 0 K. The melts were cooled under a load, which was chosen to bring six trial glasses near their measured densities. So fast a quench leaves more disorder than a real glass has, and the composition may really crystallise or unmix.", "cell": "Number 1 of 5. One cell's values scatter about the glass's.", "atoms_in_the_cell": {"P": 8, "Se": 50, "Te": 39}, "structure": {"method": "A learned potential's quench, last relaxed in r²SCAN+rVV10 by our DFT code.", "cubic_cell_side_angstrom": 14.582, "positions_angstrom": {"P": [[2.99, 11.44, 0.12], [8.71, 1.78, 13.67], [6.68, 11.46, 5.41], [3.74, 12.76, 5.26], [11.61, 8.99, 4.88], [4.92, 8.42, 8.1], [7.64, 12.67, 3.78], [2.65, 0.28, 0.5]], "Se": [[2.24, 6.45, 1.28], [2.24, 4.56, 5.71], [2.13, 13.37, 8.1], [8.89, 3.86, 14.41], [8.8, 14.16, 5.05], [13.19, 14.36, 13.51], [8.93, 11.23, 2.68], [13.11, 9.97, 3.61], [8.23, 6.6, 9.51], [10.27, 3.39, 2.8], [10.04, 1.26, 11.96], [12.26, 4.88, 12.62], [14.51, 1.01, 2.43], [1.23, 11.48, 13.36], [1.97, 1.4, 13.18], [3.53, 0.18, 4.18], [7.38, 11.94, 13.51], [4.83, 10.93, 4.22], [2.14, 9.04, 11.09], [5.71, 5.86, 12.45], [6.55, 1.29, 13.21], [7.38, 6.14, 3.65], [10.36, 10.43, 6.01], [6.17, 12.57, 10.68], [4.12, 13.36, 14.17], [2.28, 11.45, 2.17], [10.64, 9.64, 0.32], [12.79, 10.44, 14.49], [4.42, 9.89, 14.1], [6.24, 13.5, 2.31], [12.99, 9.7, 12.21], [3.23, 3.41, 13.37], [10.14, 7.77, 3.59], [12.7, 7.5, 6.28], [7.62, 8.31, 0.27], [9.51, 13.2, 8.75], [9.39, 0.39, 0.73], [8.43, 2.95, 8.64], [4.92, 2.52, 7.26], [13.98, 3.39, 13.11], [6.26, 7.91, 6.38], [0.7, 7.13, 14.19], [12.91, 14.32, 7.32], [5.65, 13.24, 6.43], [1.26, 13.51, 10.21], [6.04, 8.89, 10.0], [3.53, 10.01, 7.58], [12.05, 3.24, 6.44], [3.84, 6.54, 8.69], [12.84, 1.94, 0.04]], "Te": [[0.35, 13.42, 0.69], [11.74, 12.52, 9.75], [10.21, 4.41, 5.15], [5.39, 2.39, 0.7], [8.19, 5.09, 12.14], [10.98, 0.02, 3.76], [0.58, 11.68, 6.72], [10.7, 10.38, 11.3], [14.12, 6.29, 9.46], [7.58, 10.86, 9.23], [12.46, 4.35, 1.86], [11.27, 7.3, 1.38], [1.4, 8.26, 8.66], [8.78, 8.5, 7.25], [14.21, 7.29, 3.58], [7.09, 0.2, 9.75], [6.2, 6.61, 1.38], [10.21, 5.36, 8.42], [3.51, 6.45, 4.64], [6.92, 1.77, 3.02], [0.14, 4.38, 4.04], [1.58, 4.45, 10.15], [13.93, 10.45, 8.81], [10.81, 3.6, 10.89], [4.4, 1.11, 9.29], [2.43, 6.88, 12.3], [10.8, 1.16, 7.5], [6.69, 10.68, 1.2], [5.95, 4.11, 4.17], [11.47, 7.99, 8.57], [1.02, 0.31, 4.66], [0.86, 2.47, 8.28], [12.57, 12.87, 5.1], [9.69, 12.85, 13.82], [1.7, 8.45, 5.15], [4.82, 3.86, 11.02], [6.36, 4.46, 8.33], [14.2, 1.0, 10.19], [1.7, 4.0, 1.69]]}}, "density": {"method": "The volume that VASP's r²SCAN+rVV10 gave after the learned potential's quench.", "known_error": "It was about 4% under the measured density in 32 chalcogenide glasses and films.", "g_per_cm3": 4.91}, "thermal_conductivity": {"method": "Calculated by the harmonic theory of Allen and Feldman, in r²SCAN+rVV10 without spin, by our plane-wave PAW DFT code. That relaxed the cell's atoms again at its volume, to 0.003 eV/Å, and found its force constants by perturbation theory, at 300 eV and Γ. They were interpolated to 4×4×4 wavevectors. The long-ranged forces of the Born charges are left out in this cell, where the filled and empty levels at that k-point, which may be a defect's, lie within 0.5 eV, and the levels there are smeared by 0.05 eV. A mode's diffusivity sums its couplings to the others by the heat flux, and we gave that sum's delta function a Gaussian's standard deviation of 0.33 meV, which is four spacings of the lower half of the modes. The modes have Bose–Einstein statistics, and the structure is frozen at every temperature. Anharmonicity, the long free paths of sound waves, any electrons' heat and a film's interfaces are left out.", "known_error": "It usually reads low, and it failed its check on changes. For about 35 chalcogenide glasses and films at room temperature, it gave a median of about 0.75 of the measured value, and 0.6 to 1.15 for eight in ten. Most bulk selenides read about 0.7, as did Ge₂Sb₂Te₅, the best-measured film, while one laboratory's films and two Te-rich glasses mostly read high. It followed the changes among bulk Ge–Ga–Se glasses, but among like tellurides it did worse than assuming none. Other temperatures are unchecked, and many such glasses soften or crystallise below 600 K.", "at_300_k_w_per_m_k": 0.136, "along_x_y_and_z_at_300_k_w_per_m_k": [0.142, 0.137, 0.127], "by_temperature_w_per_m_k": {"100 K": 0.127, "150 K": 0.132, "200 K": 0.134, "250 K": 0.135, "300 K": 0.136, "400 K": 0.136, "500 K": 0.136, "600 K": 0.137}}, "notes_on_the_results": {"remarks": ["One melt gave no relaxation. The relaxation stalled."]}, "run_times": ["r²SCAN+rVV10 relaxation, perturbation theory and Allen–Feldman sums in our DFT code (97 atoms): 970 s on 16 vCPUs (AMD EPYC)."]}